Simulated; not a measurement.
{"formula": "Y5AgSe8", "space_group": "F-43m", "property": "piezoelectric response", "method": {"name": "r²SCAN+rVV10, from the Berry phases and stresses of strained cells, the Born charges and the vibrations at Γ, at 0 K, with the response to a field in r²SCAN", "program": "dft", "known_error": "In our tests of r²SCAN on three crystals like wurtzite, d₃₃ was 2 to 20% from the measured one, and a soft crystal's coefficients, or those whose electrons' and atoms' parts largely cancel, can be much further off."}, "notes": ["The coefficients are the independent ones of one domain, in Voigt's notation, with x along a and y in the plane of a and b. e is for a held strain, and d for a free crystal. Both change sign in the inverted crystal.", "The remaining notes are on the crystal's structure and ground state.", "r²SCAN+rVV10 puts Cu's and Ag's filled d levels too high, so such a compound's gap is typically 0.6 to 1.1 eV too narrow, and can close."], "caution": "Some of these results are doubtful; see the notes after them.", "values": {"largest_longitudinal_e_C_per_m2": 0.02, "largest_longitudinal_d_pC_per_N": 0.5, "largest_shear_d_pC_per_N": 0.9, "size_of_hydrostatic_d_pC_per_N": 0.0, "largest_longitudinal_g_mV_m_per_N": 5.2, "largest_thickness_coupling_k2_percent": 0.0, "largest_shear_thickness_coupling_k2_percent": 0.0, "largest_clamped_film_e31f_C_per_m2": 0.02, "largest_harvesting_figure_GPa": 0.0, "e_C_per_m2": {"e14": 0.02}, "d_pC_per_N": {"d14": 0.9}, "elastic_constants_GPa": {"C11": 68.7, "C12": 52.3, "C44": 19.6}}, "structure": {"cell": {"a": 11.756}, "sites": [["Ag", "4a", 0, 0, 0], ["Y", "4c", 0.25, 0.25, 0.25], ["Y", "16e", 0.6296, 0.6296, 0.6296], ["Se", "16e", 0.3836, 0.3836, 0.3836], ["Se", "16e", 0.8691, 0.8691, 0.8691]], "relaxed_in": "r²SCAN+rVV10", "starting_structure": "a calculated one from the Alexandria database"}, "ground_state": {"method": "r²SCAN+rVV10", "program": "dft", "energy_above_hull_meV_per_atom": 64, "magnetic_order": "none"}, "notes_on_the_results": {"notes": ["The longitudinal e is largest in size along [111], at +0.02 C/m². Of that, −0.08 comes from the electrons with the atoms held, and +0.10 from the atoms' shifts, to which the vibration at 215 cm⁻¹ (50% Se and 50% Y, by kinetic energy) gives +0.11.", "A plate's most nearly longitudinal thickness vibration has a coupling k² of under 0.1%, however the plate is cut. A shear thickness vibration's k² is under 0.1% in any cut.", "In a film that its substrate holds in the plane, the transverse coefficient e₃₁,f, which is the charge on its faces for a stretch in the plane, is up to 0.02 C/m² in size, with the film's normal along [111]. The harvesting figure e₃₁,f²/ε is under 0.1 GPa.", "In size, the largest longitudinal d is 0.5 pC/N, along [111]. The largest voltage coefficient g of a plate with electrodes on its faces, which is d over the free crystal's permittivity, both along its normal, is 5.2 mV m/N, along [111]. The largest shear coefficient of any cut is 0.9 pC/N in size, with the field along [001], and the shear in the plane normal to the field. The crystal isn't polar, so an equal pressure on all sides gives no polarisation.", "No total e here reaches 0.1 C/m², and two programs' values can differ by 0.02 C/m², so e and the figures that follow from it are rough.", "The remaining notes are on the crystal's structure and ground state.", "Another structure of this formula, one built by analogy in space group I-4, lies 25 meV per atom below the crystal."]}, "run_times": {"this_property": ["r²SCAN+rVV10 finite-difference Γ-point phonons with their ground state (14 atoms, 4×4×4 k-mesh): 32 s on 16 vCPUs (AMD EPYC).", "r²SCAN DFPT permittivity and Born charges with their ground state (14 atoms, 4×4×4 k-mesh, further k-points of its own for the field's response): 17 s on 16 vCPUs (AMD EPYC).", "r²SCAN+rVV10 single point with Berry-phase polarisation, 3 runs (14 atoms, 4×4×4 k-mesh): 24 to 41 s each on 4 vCPUs (Intel Xeon), summing to 1.8 min.", "Together these used 20 vCPU-minutes."]}}